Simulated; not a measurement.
{"formula": "YAgZnAl", "space_group": "F-43m", "property": "optical response and colour of a metal", "method": {"name": "r²SCAN", "program": "dft", "known_error": "In our tests on 21 metals, its reflectance near 633 nm missed the measured one by 4 percentage points in the median, but by 19 to 28 in copper, TiN and AuAl₂, and in an earlier test by 38 in VN."}, "notes": ["The spectrum is that of independent particles, without local fields or spin–orbit coupling. The free electrons' damping isn't calculated, but taken as 0.1 eV. The transitions between bands are smeared by 0.1 eV, and their lifetimes, which would smooth peaks and dips, are left out.", "A reflectance is a flat surface's at normal incidence, and the colour is that of its mirror reflection in daylight. They and ε are means over polarisations. The film is free-standing and has that mean ε, and the sunlight is AM1.5G. The sphere is far smaller than the wavelength, and a value for a range is a mean over photon energy.", "r²SCAN puts the filled d bands of Ag too high, so any transitions from them begin too low, in a true metal by some tenths of an eV.", "The lowest plasmon is taken as the first energy at which ε₁ rises through zero with an ε₂ under 2, or under 5 if that zero is sharp. The strongest peak of energy loss can lie far higher. Over 8 eV ε₁ often grazes zero, so the plasmon can be many eV wide, and another zero could have counted. Its energy hasn't been tested against measurement."], "values": {"unscreened_plasma_energy_of_free_electrons_eV": 5.82, "lowest_plasmon_eV": 13.4, "interband_onset_eV": 0.41, "reflectance_percent": {"450 nm": 55, "550 nm": 61, "633 nm": 64, "650 nm": 63}, "permittivity_at_633_nm": {"ε1": -3.1, "ε2": 37}, "interband_ε2": {"0.5 eV": 2.0, "0.75 eV": 4.9, "1 eV": 6.6, "1.25 eV": 9.6, "1.5 eV": 16, "2 eV": 35, "3 eV": 14, "5 eV": 6.5}, "plasmonic_quality_−ε1/ε2_at_633_nm": 0.08, "colour_CIELAB": {"L*": 83, "a*": 3, "b*": 6, "C*": 7}, "sunlight_absorbed_by_an_opaque_piece_percent": 41, "daylight_through_a_10_nm_film_percent": 19, "absorption_of_a_small_sphere_in_water_um2_per_um3": {"400 to 700 nm": 14, "700 to 1350 nm": 6.1}, "mean_interband_ε2_from_800_to_2500_nm": 7.9}, "structure": {"cell": {"a": 6.707}, "sites": [["Y", "4a", 0, 0, 0], ["Ag", "4c", 0.25, 0.25, 0.25], ["Zn", "4d", 0.75, 0.75, 0.75], ["Al", "4b", 0.5, 0.5, 0.5]], "relaxed_in": "r²SCAN", "starting_structure": "a calculated one from the Alexandria database"}, "ground_state": {"method": "r²SCAN", "program": "dft", "energy_above_hull_meV_per_atom": 83, "magnetic_order": "none"}, "notes_on_the_results": {"notes": ["The mean ε₁ first rises through zero at 1.13 eV, but with an ε₂ of 10 that is too damped to count as a plasmon. The lowest zero that is sharp, or has little loss, is the plasmon at 13.40 eV.", "Up to 8 eV, the mean ε₂ of the transitions between bands has a local peak of 38 at 1.9 eV. It first reaches 1 at 0.41 eV. A clear window, in which it stays under 1 just above the plasmon, is looked for only where the plasmon lies under 5 eV.", "Between 0.5 and 5 eV, a small sphere of it in water absorbs with its most prominent peak at 1.07 eV, where its cross-section for each volume is 11 μm² per μm³ and ε is −3.2 + 10i. By 5 eV that cross-section has risen further, to 81. The sphere's plasmon needs ε₁ near −3.5 and a small ε₂."]}, "run_times": {"this_property": ["r²SCAN single point with independent-particle optics (4 atoms, 9×9×9 k-mesh, 51 bands, k·p interpolation between the k-points): 21 s on 4 vCPUs (AMD EPYC)."]}}